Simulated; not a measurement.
{"formula": "Na3GdF7", "space_group": "P1", "property": "effective masses", "method": {"name": "r²SCAN without spin–orbit coupling or phonons, as the bare bands' conductivity masses, averaged over each edge's carriers at 300 K", "program": "The DFT code and BoltzTraP2 26.3.1"}, "notes": ["A carrier's mass is the harmonic mean over directions.", "The distance to the next band is the least at one k-point, among the states within 0.1 eV of the edge.", "A density-of-states mass is that of one band with both spins which would hold as many carriers.", "Spin–orbit coupling on its heavy atoms can change the masses markedly.", "The moments are held in their order, which a real crystal may have lost at 300 K. Another order, even of nearly the same energy, can halve or double a heavy mass.", "Values are capped at 50 mₑ. A heavier mass is only rough, and the interpolation's noise can make it far too light.", "Coordinates of k are in the reciprocal axes of the conventional cell.", "The remaining notes are on the crystal's structure and ground state.", "r²SCAN can choose the wrong magnetic order, or give one to a crystal that really has none."], "caution": "Some of these results are doubtful; see the notes after them.", "structure": {"cell": {"a": 5.659, "b": 5.681, "c": 6.166, "alpha": 115.97, "beta": 116.24, "gamma": 91.16}, "sites": [["Na", "1a", 0, 0, 0], ["Na", "1a", 0.2616, 0.7006, 0.4409], ["Na", "1a", 0.5665, 0.5669, 0.0167], ["Gd", "1a", 0.8697, 0.3012, 0.5687], ["F", "1a", 0.1847, 0.6857, 0.7719], ["F", "1a", 0.186, 0.3368, 0.9666], ["F", "1a", 0.4416, 0.9644, 0.2881], ["F", "1a", 0.6123, 0.1189, 0.7053], ["F", "1a", 0.6423, 0.5989, 0.6817], ["F", "1a", 0.8499, 0.3575, 0.2266], ["F", "1a", 0.9505, 0.9224, 0.3211]], "relaxed_in": "r²SCAN", "starting_structure": "a calculated one from the Alexandria database"}, "values": {"electron_mass_mₑ": 4.0, "electron_masses_by_direction_mₑ": {"normal to the ab plane": 1.4, "at 2° from [110]": "over 50", "at 2° from [1−10]": "over 50"}, "electron_density_of_states_mass_mₑ": 9.8, "effective_density_of_conduction_states_at_300_K_per_cm3": 7.7e+20, "conduction_bottom_at": "zone-boundary point k = (0, 0.5, −0.5)", "distance_to_the_next_conduction_band_of_its_spin_eV": "over 5", "distance_to_the_conduction_bottom_of_the_other_spin_eV": "over 5", "hole_mass_mₑ": 5.2, "hole_masses_by_direction_mₑ": {"at 2° from the normal to the ab plane": 2.1, "at 8° from [110]": 15, "at 8° from [1−10]": 22}, "hole_density_of_states_mass_mₑ": 8.8, "effective_density_of_valence_states_at_300_K_per_cm3": 6.5e+20, "valence_top_at": "zone-boundary point k = (0.5, 0, −0.5)", "distance_to_the_next_valence_band_of_its_spin_eV": 0.05, "distance_to_the_valence_top_of_the_other_spin_eV": 0.39}, "ground_state": {"method": "r²SCAN", "program": "dft", "energy_above_hull_meV_per_atom": 74, "magnetic_order": "ferrimagnetic", "kind_of_order_is_decided_in_this_method": false}, "notes_on_the_results": {"notes": ["The conduction band comes within 0.02 eV of its bottom at the zone-boundary point k = (0.5, 0, −0.5) too.", "Electrons, whose edge lies at the zone-boundary point k = (0, 0.5, −0.5): 1.36 mₑ normal to the ab plane, 69 at 2° from [110] and 1400 at 2° from [1−10], with a harmonic mean of 3.99. Their band comes within 0.02 eV of that edge at the zone-boundary point k = (0.5, 0, −0.5), where the gap counts as direct. Their density-of-states mass, that of one band with both spins which would hold as many carriers as all their valleys do, is 9.80 mₑ. At the edge's own wavevector, the next band of its spin lies 7.11 eV higher. Among the states within 0.1 eV of the edge, that vertical distance falls to about 6.04 eV. The other spin's edge lies about 5.23 eV higher.", "HSE06 puts the valence top at zone-boundary point k = (0, 0.5, −0.5), so the holes' masses may differ from these.", "The gap of these bands, 1.03 eV, is well under HSE06's, 2.56, so their edges may be other states than the real ones, or have other shapes.", "The remaining notes are on the crystal's structure and ground state.", "The crystal's relaxation began in space group Cm with 11 atoms in the primitive cell, and didn't keep that symmetry.", "The magnetic order is undecided, since the lowest states are too close to rank with confidence.", "At its size, the gap in r²SCAN is typically 20 to 40% too narrow, by our tests, and can be under half the real one."], "on_the_method": {"known_error": "We have no test on magnets or on bands as narrow as its electrons' and holes', whose masses depend strongly on the functional, and whose real carriers often hop as small polarons."}}, "run_times": {"this_property": ["r²SCAN single point with band energies, 5 runs (11 atoms, 768 k-points, spin-polarised): from 71 s (bands at 290 k-points) to 2.9 min (bands at 320 k-points) on 16 vCPUs (Intel Xeon), summing to 12 min.", "r²SCAN single point with band energies (11 atoms, 768 k-points, bands at 1 k-point, spin-polarised): 3.6 min on 4 vCPUs (Intel Xeon).", "BoltzTraP2, band interpolation and Boltzmann transport (11 atoms, 8 bands, 719 irreducible k-points): 22 s on 4 vCPUs (Intel Xeon).", "Together these used 3.4 vCPU-hours."]}}